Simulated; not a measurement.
{"formula": "EuSe2", "space_group": "I4/mcm", "property": "relaxed structure and ground state", "method": {"name": "PBEsol", "program": "VASP 6.6.1", "in_general": "The crystal is relaxed with density functional theory in VASP, a plane-wave PAW code, using PBEsol, a GGA functional, with spin. DFT starts from a learned potential's guess (PET-MAD or PET-OMat) where that lies near the starting structure, and from the starting structure too where the guess goes far. A few collinear magnetic orders are tried wherever a moment survives, and the relaxation keeps the starting symmetry unless such an order lowers it. All this is at 0 K, for perfectly ordered crystals, without zero-point energy, spin–orbit coupling, a Hubbard U or long-range dispersion forces. VASP gives the energies, forces and stresses, and our own optimiser moves the atoms and the cell, with the stress corrected for the finite cutoff.", "caveats": ["The ground state's runs didn't search the filling of the open d or f shell, so a state of lower energy, perhaps with a gap, may have been missed."]}, "caution": "Some of these results are doubtful; see the notes after them.", "structure": {"cell": {"a": 6.242, "c": 7.497}, "sites": [["Eu", "4a", 0, 0, 0.25], ["Se", "8h", 0.1417, 0.6417, 0]], "relaxed_in": "PBEsol", "starting_structure": "a calculated one from the Alexandria database", "before_relaxation": {"space_group": "I4/mcm", "cell": {"a": 6.371, "c": 7.768}, "sites": [["Eu", "4a", 0, 0, 0.25], ["Se", "8h", 0.1379, 0.6379, 0]]}}, "values": {"volume_Å3_per_atom": 24.35, "density_g_per_cm3": 7.05, "formation_energy_eV_per_atom": -1.41, "band_gap_eV": 0.0, "magnetic_order": "antiferromagnetic", "net_spin_moment_μB_per_formula_unit": 0.0, "largest_atomic_spin_moment_μB": 6.65}, "notes_on_the_results": {"notes": ["Relaxed EuSe₂: space group I4/mcm, 6 atoms in the primitive cell, 24.35 Å³ per atom, 7.05 g/cm³", "Neighbours: Eu has 8 Se at 3.05 Å and 2 Eu at 3.75 Å [EuSe₈ square antiprism]. Se has 1 Se at 2.50 Å and 4 Eu at 3.05 Å.", "Formation energy: −1.410 eV per atom, from hcp Eu (space group P6_3/mmc, ferromagnetic in PBEsol; PBEsol puts this form 12 meV per atom lower than bcc Eu) and trigonal Se (space group P3_121).", "Magnetism: undecided, since the lowest states are too close to rank with confidence. One has a net moment of 6.9 μB per formula unit, and the results here are for another, which is antiferromagnetic, with no net moment. Spins are parallel out to 3.75 Å, and opposed in half of the Eu–Eu pairs at 4.41 Å and in half at 5.79 Å. The spins form alternating (110) layers, 4.4 Å apart. The pairs that Se bridges at over 140° are Eu–Se–Eu at 5.79 Å (143°), half opposed. The moments within atomic spheres, whose radii are about 0.4 of each atom's shortest bond and so grow with it, are Eu ±6.65; Se ±0.05 and 0.00 μB.", "This is the lowest state found from eight collinear starts. On the structure relaxed from parallel spins, rougher runs with fewer k-points give the states these energies in meV per Eu, by the share of Eu–Eu pairs that are opposed: this order (none at 3.75 Å, half at 4.41 Å and half at 5.79 Å), −4.1; none at 3.75 Å, all at 4.41 Å and all at 5.79 Å, −0.3; parallel, 0; all at 3.75 Å, half at 4.41 Å and half at 5.79 Å, +0.7. With each relaxed and with the full k-points, this state lies 4.1 meV per Eu below parallel spins. The list leaves out further states, from +1.8 up.", "Band gap (PBEsol): none, as the valence and conduction bands overlap, by at least 0.14 eV. The density of states at the Fermi level, averaged over about 0.1 eV, is 0.43 per eV per atom. But PBEsol puts europium's filled 4f states too high, which often closes a gap. The electrons here nearly fill whole bands, so the real crystal may well be a semiconductor."], "on_the_method": {"caveats": ["The density of states at the Fermi level, averaged over about 0.1 eV, is 0.43 per eV per atom. But PBEsol puts europium's filled 4f states too high, which often closes a gap."]}}, "run_times": {"this_calculation": ["The learned potential PET-OMat, first guess at the structure, which DFT may not use (6 atoms): 10 s on 4 vCPUs (AMD EPYC).", "VASP, PBEsol single point, 13 runs (spin-polarised): from 20 s (6 atoms, 3×3×3 k-mesh, light settings) to 3.9 min (12 atoms, 108 k-points, light settings) on 16 vCPUs, summing to 21 min.", "VASP, PBEsol single point (24 atoms, 64 k-points, spin-polarised, light settings): 5.7 min on 32 vCPUs (AMD EPYC).", "The learned potential PET-OMat, finite-difference Hessian to precondition DFT's relaxation, 2 runs: 11 s (6 atoms) and 13 s (12 atoms) on 4 vCPUs (AMD EPYC).", "VASP, PBEsol relaxation, 2 runs (spin-polarised): 3.3 min (6 atoms, 5×5×5 k-mesh, 4 steps) and 11 min (12 atoms, 192 k-points, 3 steps) on 16 vCPUs.", "VASP, PBEsol single point with band energies (12 atoms, 192 k-points, bands at 91 k-points, spin-polarised): 11 min on 16 vCPUs (AMD EPYC).", "Together these used 15 vCPU-hours."]}}